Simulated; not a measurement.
{"formula": "BiPO4", "space_group": "P2_1/m", "property": "point defect", "of": {"defect": "Pb on Bi's site"}, "method": {"name": "DD-RSH-CAM supercell at one k-point, with the atoms held where r²SCAN left them after a search in PBEsol, and corrected for its size", "program": "VASP 6.6.1, with our DFT code for the band gap and the permittivities, and pydefect 0.10.1 for the correction", "known_error": "Four deep acceptors' levels were 0.4 to 1.2 eV deeper than measured."}, "notes": ["Charges from +1 to −1 were calculated, in a supercell of 48 atoms whose images lie 9.5 Å apart. There, at one mean-value k-point, away from Γ, VASP relaxed nine defect structures with PBEsol, and then, with r²SCAN, the best at each charge that the defect held. A relaxation stops, often at its first step in the second functional, once it is predicted to gain under 4 meV more in the first or 8 meV in the second, and that gain is counted. One that runs out of steps may have up to 50 meV left. The size correction (after Kumagai and Oba) uses a static permittivity of 9 to 33 by axis.", "VASP then ran DD-RSH-CAM on four of the defect's structures and on the perfect cell, with the atoms held. Those are the states that were stable in r²SCAN or might become so, and the hybrid hasn't tested any other charge. The valence-band top is the perfect cell's highest level, moved by r²SCAN's step from its k-point to the true top, and the gap of 6.6 eV is DD-RSH-CAM's by our DFT code. These values leave out spin–orbit coupling, which narrows the ground state's gap by 0.65 eV. DD-RSH-CAM's share of exact exchange falls from 100% at short range to 26% at long range, which is the inverse of the crystal's electronic permittivity, and is half way between at 0.4 Å.", "Spin–orbit coupling is left out, and could move a level in the 6p shell of Pb by half an eV or more, though hardly one in its 6s shell.", "Only the nearest neighbours are listed, so longer bonds may be left out.", "In our tests on nine oxides of Zn, Cd or main-group metals, DD-RSH-CAM's gap was always wider than the measured one, by 0.7 eV on average. So this gap may be too wide, and levels may lie nearer one edge or both than is given.", "The remaining notes are on the crystal's structure and ground state.", "With spin–orbit coupling a gap in r²SCAN is usually too narrow, so it needn't be nearer the real one than the gap without."], "caution": "Some of these results are doubtful; see the notes after them.", "structure": {"cell": {"a": 4.729, "b": 7.105, "c": 4.883, "beta": 96.7}, "sites": [["Bi", "2e", 0.1627, 0.25, 0.1398], ["P", "2e", 0.6933, 0.25, 0.6259], ["O", "2e", 0.3675, 0.25, 0.605], ["O", "2e", 0.7639, 0.25, 0.324], ["O", "4f", 0.1741, 0.5801, 0.2094]], "relaxed_in": "r²SCAN", "starting_structure": "a calculated one from the Materials Project"}, "values": {"host_band_gap_eV": 6.56, "stable_charges": [1, -1], "further_charges_may_be_stable": true, "transition_levels": [{"charges": "+1/-1", "above_valence_band_eV": 1.77, "below_conduction_band_eV": 4.79}]}, "ground_state": {"method": "r²SCAN", "program": "our DFT code", "energy_above_hull_meV_per_atom": 0, "magnetic_order": "none"}, "notes_on_the_results": {"notes": ["As the Fermi level rises through the gap, the defect's charge goes from +1 to −1. (+1/−1) lies 1.77 eV above the valence-band top and 4.79 eV below the conduction-band bottom. It takes more than one electron at once, but there the charge 0 lies 0.01 eV higher, so near that a negative U isn't shown.", "Counting from the valence-band top, the study from r²SCAN's energies, in HSE06's gap of 5.3 eV, has (+1/0) unsettled at 0.68 eV; (0/−1) at 1.35 eV. That puts (0/−1) 3.94 eV below HSE06's conduction-band bottom. That study's energy at a charge of 0 isn't plain r²SCAN's, whose self-interaction tends to spread a carrier. The trapped hole's energy is taken from its orbital, as calculated in the same structure without that carrier.", "At a charge of −1, it has 8 O at 2.44 to 2.85 Å, where Bi had 8 O at 2.18 to 2.89 Å. At a charge of +1, it has 7 O at 2.18 to 2.39 Å, where Bi had 6 O at 2.18 to 2.50 Å.", "At a charge of +1, DD-RSH-CAM leaves a force of 0.8 eV/Å, net of any in the perfect cell, on an atom, so that state might gain up to some tenths of an eV by relaxing. With self-interaction taken out, the study in r²SCAN traps a hole 1.35 eV from the valence-band top, at a charge of 0. Methods can differ by half an eV or more on such a carrier, even on one structure.", "The remaining notes are on the crystal's structure and ground state.", "The crystal's relaxation moved far from the starting structure.", "Without spin–orbit coupling, a wide gap in r²SCAN of an oxide of Bi is typically within about 10% of the measured edge of absorption."]}, "run_times": {"this_property": ["Our DFT code, r²SCAN DFPT permittivity and Born charges with their ground state (12 atoms, 60 k-points, further k-points of its own for the field's response): 11 s on 16 vCPUs (AMD EPYC).", "Our DFT code, RPA@r²SCAN dielectric matrix at one q-point with its ground state (12 atoms, 4 k-points, 680 empty bands, 150 eV screening cutoff): 14 s on 16 vCPUs (AMD EPYC).", "Our DFT code, DD-RSH-CAM single point (12 atoms, 45 k-points): 36 s on 16 vCPUs (AMD EPYC).", "Our DFT code, DD-RSH-CAM's screened stand-in single point with band energies (12 atoms, 45 k-points, bands at 8 k-points): 72 s on 16 vCPUs (AMD EPYC).", "Our DFT code, r²SCAN single point (12 atoms, 60 k-points): 10 s on 4 vCPUs (Intel Xeon).", "Our DFT code, HSE06 single point with band energies (12 atoms, 45 k-points, bands at 8 k-points): 61 s on 16 vCPUs (AMD EPYC).", "Our DFT code, r²SCAN single point with band energies (12 atoms, 108 k-points, bands at 4 k-points): 9 s on 4 vCPUs (AMD EPYC).", "Our DFT code, r²SCAN DFPT Γ-point phonons, permittivity and Born charges with their ground state (12 atoms, 60 k-points, further k-points of its own for the field's response): 26 s on 16 vCPUs (AMD EPYC).", "pydefect, finite-size charge corrections, 17 runs: 2 to 3 s each on 4 vCPUs (AMD EPYC), summing to 38 s.", "Its runs, timed or not, include those on the perfect crystal, and the semilocal search for the defect's structures."]}}